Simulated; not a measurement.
{"formula": "BaCdGe", "space_group": "P6_3/mmc", "property": "Seebeck coefficient against doping and temperature", "of": {"carriers": "electrons"}, "method": {"name": "Boltzmann equation at a constant relaxation time, on r²SCAN's bands with spin–orbit coupling", "program": "The DFT code and BoltzTraP2 26.3.1", "known_error": "In our tests on six undoped semimetals at 300 K, it had the wrong sign in four, and missed the measured coefficients by 9 to 177 μV/K. In later tests with the DFT code on ScAs and WSi₂, whose bands overlap by over 1 eV, it had the right signs, and missed their small coefficients by up to 7 μV/K. Our only test on a doped crystal whose bands overlap by over 0.1 eV in r²SCAN was Cu₃SbSe₄, which is really a semiconductor, and there it missed measured coefficients by up to 340 μV/K. Our checks add no k-points between the lines that a note describes, so a value can occasionally be off by several times what they show, above all where many bands cross near an edge, as in a supercell."}, "notes": ["Each mass is that of one parabolic band with as many electrons and the same conductivity or Seebeck coefficient. Those are of the electrons alone, and count the undoped crystal's own among them.", "The values without an axis are for grains of all orientations side by side.", "While one sign of carrier conducts, the coefficient depends on how the relaxation time changes with energy, and not on its length. The second set of values has scattering in proportion to the density of states, which in doped crystals missed measurements by more, nearly always falling short, and sometimes had the wrong sign. Among undoped semimetals it had the measured sign in CoSi, NbP, NbAs, TaAs and ScAs, but on r²SCAN's bands not in Fe₂VAl.", "Doping only moves the Fermi level in the static crystal's bands, which is crude at 10²¹ per cm³. Phonon drag and polarons are left out, and whether the crystal can be so doped or so heated isn't calculated."], "caution": "Some of these results are doubtful; see the notes after them.", "values": {"net_doping_per_cm3": [1e+18, 1e+19, 1e+20, 1e+21], "seebeck_coefficient_microvolt_per_K": {"300 K": [-8, -9, -17, -40], "600 K": [-4, -6, -21, -71], "900 K": [-1, -3, -19, -88]}, "seebeck_coefficient_with_scattering_by_density_of_states_microvolt_per_K": {"300 K": [51, 49, 34, 2], "600 K": [69, 69, 68, 17], "900 K": [62, 62, 67, 44]}, "seebeck_coefficient_by_axis_microvolt_per_K": {"a": {"300 K": [-4, -5, -12, -40], "600 K": [3, 1, -14, -72], "900 K": [7, 5, -10, -87]}, "c": {"300 K": [-42, -43, -48, -38], "600 K": [-61, -63, -73, -69], "900 K": [-73, -74, -85, -95]}}, "conductivity_over_relaxation_time_1e18_per_ohm_m_s": {"300 K": [20, 20, 21, 41], "600 K": [23, 23, 24, 42], "900 K": [28, 28, 28, 42]}, "conductivity_over_relaxation_time_by_axis_1e18_per_ohm_m_s": {"a": {"300 K": [27, 27, 28, 50], "600 K": [31, 31, 31, 52], "900 K": [37, 37, 37, 54]}, "c": {"300 K": [6.8, 7.0, 8.2, 22], "600 K": [7.7, 7.8, 8.8, 21], "900 K": [8.8, 8.8, 9.6, 20]}}, "undoped_seebeck_coefficient_microvolt_per_K": {"300 K": -8, "600 K": -4, "900 K": -1}, "undoped_seebeck_coefficient_with_scattering_by_density_of_states_microvolt_per_K": {"300 K": 51, "600 K": 69, "900 K": 62}, "undoped_seebeck_coefficient_by_axis_microvolt_per_K": {"a": {"300 K": -4, "600 K": 3, "900 K": 7}, "c": {"300 K": -42, "600 K": -61, "900 K": -72}}, "undoped_conductivity_over_relaxation_time_1e18_per_ohm_m_s": {"300 K": 20, "600 K": 23, "900 K": 28}, "undoped_conductivity_over_relaxation_time_by_axis_1e18_per_ohm_m_s": {"a": {"300 K": 27, "600 K": 31, "900 K": 37}, "c": {"300 K": 6.8, "600 K": 7.7, "900 K": 8.8}}, "undoped_carriers_of_each_sign_per_cm3": {"300 K": 1.2e+20, "600 K": 1.5e+20, "900 K": 2.1e+20}, "fermi_level_above_the_conduction_band_bottom_eV": {"300 K": [0.07, 0.07, 0.1, 0.26], "600 K": [0.05, 0.05, 0.08, 0.24], "900 K": [0.03, 0.03, 0.05, 0.22]}, "conductivity_mass_in_electron_masses": {"300 K": [0.52, 0.52, 0.55, 0.74], "600 K": [0.6, 0.6, 0.62, 0.76], "900 K": [0.68, 0.69, 0.7, 0.82]}, "seebeck_mass_in_electron_masses": {"300 K": [1.1, 1.1, 1.1, 1.6], "600 K": [1.2, 1.2, 1.2, 1.7], "900 K": [1.4, 1.4, 1.5, 1.8]}, "highest_power_factor_over_relaxation_time_1e10_W_per_m_K2_s": {"300 K": 6.5, "600 K": 21, "900 K": 33}, "doping_at_that_power_factor_per_cm3": {"300 K": 1e+21, "600 K": 1e+21, "900 K": 1e+21}, "seebeck_coefficient_at_that_power_factor_microvolt_per_K": {"300 K": -40, "600 K": -71, "900 K": -88}, "overlap_of_these_bands_eV": 0.4}, "structure": {"cell": {"a": 4.696, "c": 9.612}, "sites": [["Ba", "2a", 0, 0, 0], ["Cd", "2c", "1/3", "2/3", 0.25], ["Ge", "2d", "1/3", "2/3", 0.75]], "relaxed_in": "r²SCAN", "starting_structure": "a measured one from the Crystallography Open Database"}, "ground_state": {"method": "r²SCAN", "program": "dft", "energy_above_hull_meV_per_atom": 0, "magnetic_order": "none"}, "notes_on_the_results": {"notes": ["The undoped crystal's own electrons and holes change the coefficient by 10 μV/K or more up to 10²⁰ per cm³ at 300 K, up to 10²¹ at 600 K and up to 10²¹ at 900 K, and the second set's often at heavier doping and lower temperature too. Those values hang on the overlap, and on giving electrons and holes the same relaxation time. r²SCAN can close a real gap. HSE06 gives these bands no gap.", "The bands have an overlap of 0.40 eV, against an overlap of 0.32 eV without spin–orbit coupling. A narrow gap or an overlap can change much with the method, and these results with it.", "Within 0.3 eV of their bottom, the conduction bands have minima at M (3 valleys) and at M (3 valleys, 0.25 eV higher). Valleys with a barrier of under 15 meV between them count as one. Where two bands cross, the interpolation can make the crossing look like a valley.", "The sums count the calculated bands' states within 1.2 eV of the band edges, with BoltzTraP2's limit on the Fermi function's argument (fd._FD_XMAX) set to 60. For the second set, our script finds the mean squared velocity at each energy in bins of 0.005 meV, on up to eight randomly shifted k-meshes.", "BoltzTraP2 interpolated the bands from 1,381 k-points that symmetry leaves distinct, and misses further points near the edges by about 3 meV. The crystal's lattice planes lie up to 9.6 Å apart, so each k-point near a band edge was put on a line of 16 across the zone, at right angles to those planes. As a check, the sums were repeated with lines of half as many, and with a Fourier series that is smoother from one line to the next, and on a coarser mesh of the interpolated bands, each time with other random shifts. That changes the given tables of Seebeck coefficients and conductivities by 1% or less, with a coefficient's size taken as at least 86 μV/K and at most 500.", "If the real crystal has a gap, even HSE06 may leave it too narrow or closed, since the structure was relaxed without one, which can move the bonds that set it.", "The undoped values hang on the overlap, and the coefficient above all on the assumption that electrons and holes have the same relaxation time. At 300, 600 and 900 K the two sets disagree even in its sign, so the bands alone don't settle it.", "The highest power factor is sought among the dopings of 10¹⁷ to 10²¹ per cm³ that give the coefficient the carriers' own sign, and leave the Fermi level within 0.5 eV of the overlap. At 300, 600 and 900 K it is still rising at one of those limits. At 300, 600 and 900 K its coefficient is under 100 μV/K in size, so the carriers' own conduction of heat would leave a poor thermoelectric.", "The remaining notes are on the crystal's structure and ground state.", "Only estimates put some other structures of this formula higher, so one may still be lower. They rest partly on a stored DFT result in the DFT code's r²SCAN+rVV10, shifted by a fit to the scale of the DFT code's r²SCAN, and partly on a structure that a learned potential relaxed, and DFT didn't."]}, "run_times": {"this_property": ["r²SCAN+SOC single point with band energies, 4 runs (6 atoms, 405 k-points): from 13 s (bands at 30 k-points) to 39 s (bands at 234 k-points) on 16 vCPUs (AMD EPYC), summing to 1.9 min.", "r²SCAN+SOC single point with band energies, 4 runs (6 atoms, 405 k-points, bands at 211 k-points): 1.8 to 4.7 min each on 4 vCPUs (Intel Xeon), summing to 15 min.", "BoltzTraP2, band interpolation and Boltzmann transport, 4 runs (6 atoms, 9 bands): from 29 s to 73 s (both of those: 1,381 irreducible k-points) on 4 vCPUs (Intel Xeon), summing to 3.6 min.", "BoltzTraP2, band interpolation and search for valleys (6 atoms, 9 bands, 543 irreducible k-points): 24 s on 4 vCPUs (AMD EPYC).", "Together these used 1.8 vCPU-hours."]}}